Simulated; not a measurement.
{"formula": "NaTl3Mn2Br9", "space_group": "P-3m1", "property": "Bader charges", "method": {"name": "r²SCAN+U+rVV10 (U = 1.7 eV on Mn), with Bader's analysis of the density", "program": "our DFT code", "known_error": "In our tests on over 100 crystals, our DFT code's and VASP's mean charges of an element differed by 0.01 e in the median, and by about 0.3 e at most, in perchlorates, where our DFT code's match a calculation with all the electrons."}, "notes": ["A Bader charge is not an oxidation state: in a salt it's usually smaller, and in an alloy it also counts how the atoms share the space.", "Our own script averages the atoms' charges, and gives any maximum of the density on a bond between two like atoms of a non-metal or metalloid to those atoms.", "Electrons between the atoms, as in an electride, count as an atom's unless the density has a maximum there.", "The values leave out spin–orbit coupling.", "The remaining notes are on the crystal's structure and ground state.", "r²SCAN+U+rVV10 can choose the wrong magnetic order, or give one to a crystal that really has none."], "caution": "The crystal's structure or ground state is in some doubt; see the notes after the results.", "values": {"mean_charges_e": {"Na": 0.86, "Tl": 0.77, "Mn": 1.4, "Br": -0.66}, "mean_basin_volumes_Å3": {"Na": 8.2, "Tl": 33.8, "Mn": 11.0, "Br": 34.6}}, "structure": {"cell": {"a": 7.455, "c": 9.208}, "sites": [["Na", "1a", 0, 0, 0], ["Tl", "1b", 0, 0, 0.5], ["Tl", "2d", "1/3", "2/3", 0.1372], ["Mn", "2d", "1/3", "2/3", 0.6654], ["Br", "3f", 0.5, 0, 0.5], ["Br", "6i", 0.1711, 0.8289, 0.8218]], "relaxed_in": "r²SCAN+U+rVV10 (U = 1.7 eV on Mn)", "starting_structure": "a calculated one from the Alexandria database"}, "ground_state": {"method": "r²SCAN+U+rVV10", "program": "our DFT code", "energy_above_hull_meV_per_atom": 79, "magnetic_order": "ferromagnetic"}, "notes_on_the_results": {"notes": ["The remaining notes are on the crystal's structure and ground state.", "The crystal's relaxation moved far from the starting structure.", "The ground state's Fermi level lies about 0.3 eV below a gap of about 2.9 eV, with 1 hole between them for every 15 atoms.", "The crystal comes out as a metal with its U, which suits insulators: a U favours moments, and an order of charges or orbitals that would open a gap can be missed."]}, "run_times": {"this_property": ["Our DFT code, r²SCAN+U+rVV10 single point with Bader charges (15 atoms, 288 k-points, spin-polarised): 57 s on 16 vCPUs (Intel Xeon)."]}}